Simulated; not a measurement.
{"material": "amorphous SiO₂/largely crystalline HfO₂ with an oxide layer of W, at 3.6×10¹⁴ cations/cm²", "family": "thinner and thicker dipole layers between amorphous silica and largely crystalline hafnia", "design": {"dopant": "W", "codopant": null, "share": 50, "cations": 4}, "added_cations_1e14_per_cm2": {"W": 3.63}, "method": "Learned potentials made this structure. NEP89 quenched the two films, and PET-MAD relaxed them, and then, with every mass set to 25 u, melted the middle of the stack at 5000 K, held it at 3200 K for 4.5 ps, cooled it to 1400 K in 9 ps and then to 100 K, and relaxed it. r²SCAN at 500 eV (PAW, Γ point, dipole correction) then relaxed it for up to 12 steps, towards 0.12 eV/Å. Atoms tagged 0 stayed where the potentials put them, and those tagged 2 moved as one body. The undoped stacks' and crystalline oxides' values were calculated beforehand in the DFT code, with the same PAW files. A threshold shift is the vacuum step of a blank, which is the same stack with a layer of HfO₂, less this stack's. The blank's layer has as many cations as this one. What HSE06 adds to the blank is taken from a blank with eight. No cell was tested for whether bonds still join the silica to the hafnia.", "check_against_measurements": "At this dose the method failed its check. With La, Al and Y, mean shifts from the blank were 0.165 V off, where predicting no shift gives 0.166, though the three came out in the measured order. From the stack with no layer, which wasn't the check's zero, they were 0.05 V off. The measured values were interpolated or scaled from other doses, and the other elements and quantities are unchecked at this one. No measured shift was compared for W.", "limits": "There is no silicon channel, gate metal or fixed charge, and the layer was put at the interface by hand. The potentials have no explicit long-range electrostatics. PET-MAD's energies favour large dipoles more than r²SCAN's do, so it probably exaggerates differences between layers. The slab's free faces can set its gap. The melt's height is fixed by an assumed volume for each oxide, which the added thickness mostly repeats.", "note": "This is one small glass. Its step scatters from glass to glass by 0.6 to 1.2 V, depending on the layer, so only the mean of many is a prediction. A state's shares are as the DFT code divides it among the atoms, and another division would give other shares.", "zero_of_the_shifts": "The blank only adds HfO₂ to HfO₂, which should shift nothing, yet its vacuum step lies 0.21 ± 0.05 V from that of the stack with no layer, for an unknown cause. So the zero of these shifts is unsure by about that much, and those from the blank were mostly more negative than the measured ones. This layer's mean shift is negative from the blank and positive from the stack with no layer, so the calculation doesn't show which way it moves a threshold.", "threshold_shift_of_all_cells_V": {"mean": -0.189, "standard_error": 0.075, "cells": 126, "mean_from_the_stack_with_no_layer": 0.023}, "r2SCAN": {"vacuum_step_hafnia_less_silica_eV": -1.12, "slab_gap_eV": 3.04, "highest_filled_state_shares": {"O": 0.95, "Si": 0.0, "Hf": 0.05, "W": 0.0}, "lowest_empty_state_shares": {"O": 0.39, "Si": 0.01, "Hf": 0.03, "W": 0.57}, "threshold_shift_V": -0.151, "largest_force_left_eV_per_angstrom": 0.109, "dopants": {"W": {"effective_coordination_number": 4.1, "oxygen_bond_angstrom": 1.825, "share_of_its_oxygens_on_Si": 0.22, "share_of_its_oxygens_on_Hf": 0.56}}, "Si_O_Si_bridges": 44, "oxygens_on_one_Si": 8, "O_O_bonds": 0}, "structure_from_the_learned_potentials": {"cell_angstrom": [10.5, 10.5, 29.0], "elements": "O O Si Si O O O O O Si O O O Si Si Si O O Si O Si O O Si O Si O Si O O O O O O O Si Si O Si O Si Si Si O O O Si Si O Si O O O O Si O O Si O O O O O O Si O O O O O Si O Hf O O O O Hf Hf Hf O O O O O Hf O Hf O Hf O O O O Hf Hf O O Hf O O O Hf Hf Hf O O O O Hf O O Hf O O Hf Hf O O O O O O O O Hf O Hf O O O O Hf O O O Hf Hf O Hf O O Hf O W O O O O O O W O O O W O O O W", "tags": "0101110001010011111010110011101101100000001000010100000110111011010100112212122211112121211122221212111212221122211211221221111211121221222112121111111111111111", "positions_angstrom": [[4.548, 9.423, 6.429], [9.746, 3.379, 9.56], [1.286, 8.733, 9.038], [0.213, 2.107, 9.997], [1.71, 2.614, 17.274], [3.862, 0.078, 10.34], [8.358, 1.677, 8.599], [8.595, 7.397, 7.893], [8.01, 4.345, 7.704], [3.741, 6.405, 10.272], [7.079, 8.586, 5.94], [10.039, 0.776, 10.774], [4.397, 6.359, 8.816], [4.321, 5.8, 7.32], [6.251, 6.719, 11.707], [2.971, 9.453, 11.049], [8.508, 9.176, 9.905], [5.152, 5.736, 14.786], [10.408, 6.965, 10.745], [0.946, 1.65, 8.581], [8.123, 7.62, 9.47], [2.76, 8.645, 8.351], [5.962, 1.404, 9.833], [3.633, 3.107, 12.556], [8.089, 6.135, 5.713], [7.242, 4.876, 6.36], [6.687, 7.275, 10.201], [4.335, 1.568, 9.891], [6.29, 8.105, 12.626], [6.336, 0.711, 5.457], [3.327, 7.908, 10.719], [2.56, 5.305, 10.164], [6.229, 2.314, 7.497], [2.814, 6.948, 13.271], [2.586, 4.36, 12.561], [0.662, 1.818, 6.97], [0.393, 9.435, 6.363], [3.767, 2.085, 8.431], [6.037, 2.273, 5.899], [2.039, 2.406, 6.395], [8.977, 3.139, 8.168], [6.831, 1.205, 8.497], [9.398, 9.785, 11.147], [0.237, 0.528, 6.064], [6.647, 10.227, 7.876], [4.456, 2.57, 5.758], [3.451, 2.866, 7.014], [6.027, 4.692, 13.842], [1.895, 8.942, 5.922], [1.641, 4.569, 11.289], [9.952, 2.892, 6.886], [6.951, 3.549, 5.388], [3.434, 4.455, 7.296], [9.718, 8.455, 5.77], [8.378, 7.651, 6.305], [3.92, 2.606, 11.035], [1.171, 3.023, 10.95], [3.227, 8.516, 6.777], [8.403, 10.054, 12.462], [0.518, 5.723, 11.57], [2.856, 9.571, 12.666], [3.613, 6.975, 6.449], [3.054, 7.012, 15.886], [4.832, 6.026, 11.397], [6.135, 9.835, 6.379], [8.933, 6.508, 10.332], [0.512, 7.299, 9.215], [10.247, 8.404, 11.587], [0.296, 9.447, 7.976], [5.799, 5.492, 6.753], [3.958, 5.62, 15.856], [1.516, 9.642, 10.337], [1.636, 0.162, 22.083], [5.471, 8.916, 21.604], [4.044, 9.062, 17.994], [0.268, 0.166, 23.556], [9.034, 8.463, 18.886], [9.473, 1.912, 23.183], [1.635, 7.162, 22.082], [9.473, 8.91, 23.186], [9.268, 5.811, 18.712], [6.716, 10.323, 14.993], [1.465, 0.1, 20.024], [1.239, 8.578, 17.567], [5.516, 7.165, 23.562], [5.501, 8.833, 19.446], [8.328, 0.162, 23.611], [5.44, 5.559, 19.435], [2.748, 1.912, 21.799], [0.503, 5.239, 19.487], [6.957, 5.579, 17.986], [4.618, 1.525, 15.451], [0.268, 7.165, 23.556], [8.328, 3.663, 23.61], [4.22, 8.911, 23.187], [6.884, 7.162, 22.088], [0.698, 1.089, 15.235], [0.22, 5.418, 21.598], [1.126, 1.87, 19.079], [7.996, 1.912, 21.8], [6.55, 8.403, 17.698], [5.843, 0.8, 17.61], [2.614, 1.966, 15.419], [1.635, 3.662, 22.082], [2.815, 7.323, 18.038], [8.327, 7.161, 23.612], [5.516, 0.164, 23.56], [7.997, 5.413, 21.799], [2.884, 2.03, 13.476], [3.202, 3.819, 18.041], [7.998, 8.912, 21.8], [5.516, 3.664, 23.562], [4.22, 5.412, 23.188], [6.837, 3.583, 19.895], [4.297, 3.999, 19.743], [4.221, 1.911, 23.189], [4.746, 10.16, 16.364], [6.729, 7.213, 19.977], [0.221, 8.917, 21.599], [5.47, 5.417, 21.604], [4.15, 7.146, 19.62], [0.268, 3.664, 23.554], [3.075, 3.663, 23.61], [8.613, 7.147, 16.363], [10.009, 3.339, 19.138], [6.34, 2.379, 16.197], [1.767, 3.672, 19.929], [6.885, 0.161, 22.088], [3.362, 1.778, 18.937], [4.318, 5.736, 17.504], [6.199, 0.158, 20.001], [3.076, 0.162, 23.61], [8.228, 3.947, 18.51], [0.22, 1.917, 21.597], [2.749, 8.913, 21.796], [0.171, 0.327, 17.934], [9.472, 5.412, 23.184], [6.884, 3.663, 22.088], [5.469, 1.918, 21.604], [5.286, 1.96, 19.348], [9.431, 9.636, 15.823], [3.075, 7.162, 23.609], [0.357, 9.056, 19.351], [2.748, 5.413, 21.798], [0.522, 10.077, 16.2], [1.238, 8.774, 14.871], [6.873, 5.612, 12.747], [4.563, 8.885, 14.701], [3.263, 4.132, 15.845], [6.874, 3.768, 14.84], [5.719, 0.383, 12.522], [7.983, 7.253, 17.926], [5.269, 3.272, 17.582], [1.325, 7.26, 19.826], [2.764, 0.042, 16.149], [6.752, 9.786, 13.282], [8.054, 2.624, 17.153], [1.853, 5.459, 18.035], [5.04, 3.662, 13.093], [2.866, 8.392, 14.152]]}, "structure_after_r2SCAN": {"cell_angstrom": [10.5, 10.5, 29.0], "elements": "O O Si Si O O O O O Si O O O Si Si Si O O Si O Si O O Si O Si O Si O O O O O O O Si Si O Si O Si Si Si O O O Si Si O Si O O O O Si O O Si O O O O O O Si O O O O O Si O Hf O O O O Hf Hf Hf O O O O O Hf O Hf O Hf O O O O Hf Hf O O Hf O O O Hf Hf Hf O O O O Hf O O Hf O O Hf Hf O O O O O O O O Hf O Hf O O O O Hf O O O Hf Hf O Hf O O Hf O W O O O O O O W O O O W O O O W", "tags": "0101110001010011111010110011101101100000001000010100000110111011010100112212122211112121211122221212111212221122211211221221111211121221222112121111111111111111", "positions_angstrom": [[4.548, 9.423, 6.429], [9.757, 3.381, 9.556], [1.286, 8.733, 9.038], [0.243, 2.13, 10.002], [2.584, 2.524, 17.159], [3.846, 0.157, 10.353], [8.358, 1.677, 8.599], [8.595, 7.397, 7.893], [8.01, 4.345, 7.704], [3.842, 6.411, 10.302], [7.079, 8.586, 5.94], [10.106, 0.78, 10.764], [4.397, 6.359, 8.816], [4.321, 5.8, 7.32], [6.454, 6.65, 11.534], [3.071, 9.452, 11.058], [8.571, 9.185, 9.881], [5.912, 5.719, 14.601], [10.44, 6.963, 10.763], [0.946, 1.65, 8.581], [8.177, 7.639, 9.442], [2.76, 8.645, 8.351], [5.983, 1.408, 9.835], [3.848, 3.201, 12.479], [8.089, 6.135, 5.713], [7.242, 4.876, 6.36], [6.708, 7.245, 10.004], [4.366, 1.611, 9.876], [6.6, 8.014, 12.448], [6.336, 0.711, 5.457], [3.499, 7.936, 10.722], [2.627, 5.348, 10.229], [6.229, 2.314, 7.497], [3.36, 6.964, 13.256], [2.682, 4.343, 12.584], [0.662, 1.818, 6.97], [0.393, 9.435, 6.363], [3.767, 2.085, 8.431], [6.037, 2.273, 5.899], [2.039, 2.406, 6.395], [8.977, 3.139, 8.168], [6.831, 1.205, 8.497], [9.458, 9.786, 11.128], [0.237, 0.528, 6.064], [6.647, 10.227, 7.876], [4.456, 2.57, 5.758], [3.451, 2.866, 7.014], [6.501, 4.577, 13.561], [1.895, 8.942, 5.922], [1.708, 4.579, 11.326], [9.952, 2.892, 6.886], [6.951, 3.549, 5.388], [3.434, 4.455, 7.296], [9.718, 8.455, 5.77], [8.378, 7.651, 6.305], [4.01, 2.753, 10.931], [1.214, 3.052, 10.94], [3.227, 8.516, 6.777], [8.453, 10.049, 12.404], [0.577, 5.735, 11.597], [3.154, 9.544, 12.696], [3.613, 6.975, 6.449], [3.932, 7.051, 15.788], [4.989, 5.994, 11.35], [6.135, 9.835, 6.379], [8.955, 6.535, 10.354], [0.512, 7.299, 9.215], [10.288, 8.404, 11.585], [0.296, 9.447, 7.976], [5.799, 5.492, 6.753], [4.778, 5.608, 15.726], [1.585, 9.571, 10.384], [2.772, 0.076, 21.85], [6.607, 8.83, 21.371], [4.993, 9.02, 17.858], [1.404, 0.08, 23.323], [10.05, 8.299, 18.673], [10.609, 1.826, 22.95], [2.772, 7.076, 21.849], [10.609, 8.825, 22.953], [10.276, 5.668, 18.432], [7.181, 10.559, 14.85], [2.562, -0.012, 19.807], [2.166, 8.522, 17.45], [6.652, 7.079, 23.329], [6.576, 8.767, 19.202], [9.464, 0.076, 23.378], [6.465, 5.477, 19.208], [3.884, 1.826, 21.566], [1.481, 5.126, 19.27], [7.95, 5.472, 17.732], [5.162, 1.589, 15.548], [1.405, 7.079, 23.323], [9.464, 3.577, 23.377], [5.356, 8.825, 22.954], [8.021, 7.076, 21.855], [1.281, 0.952, 15.229], [1.357, 5.332, 21.366], [2.086, 1.774, 18.985], [9.132, 1.827, 21.567], [7.553, 8.259, 17.448], [6.738, 0.698, 17.402], [3.203, 1.832, 15.316], [2.772, 3.576, 21.849], [3.779, 7.267, 17.961], [9.463, 7.076, 23.38], [6.652, 0.078, 23.328], [9.133, 5.327, 21.566], [3.298, 2.009, 13.387], [4.199, 3.691, 17.836], [9.135, 8.826, 21.567], [6.653, 3.578, 23.329], [5.356, 5.326, 22.955], [7.91, 3.469, 19.639], [5.334, 3.911, 19.534], [5.357, 1.825, 22.956], [5.446, 10.18, 16.229], [7.803, 7.119, 19.738], [1.358, 8.831, 21.366], [6.606, 5.331, 21.372], [5.212, 7.083, 19.452], [1.404, 3.578, 23.321], [4.212, 3.577, 23.377], [9.642, 6.984, 16.124], [10.974, 3.237, 18.93], [7.21, 2.197, 15.894], [2.783, 3.582, 19.72], [8.021, 0.075, 21.856], [4.374, 1.696, 18.704], [5.278, 5.702, 17.323], [7.314, 0.077, 19.756], [4.212, 0.076, 23.378], [9.219, 3.829, 18.18], [1.357, 1.831, 21.364], [3.885, 8.827, 21.563], [0.986, 0.237, 17.923], [10.608, 5.326, 22.951], [8.02, 3.577, 21.855], [6.606, 1.832, 21.371], [6.318, 1.89, 19.123], [10.037, 9.565, 15.946], [4.211, 7.076, 23.376], [1.322, 8.976, 19.226], [3.884, 5.327, 21.565], [1.172, 9.938, 16.181], [1.744, 8.549, 14.854], [7.217, 5.466, 12.37], [5.267, 8.98, 14.453], [4.045, 4.157, 15.717], [7.385, 3.524, 14.391], [5.809, 0.286, 12.413], [8.992, 7.128, 17.68], [6.289, 3.198, 17.366], [2.36, 7.173, 19.639], [3.424, -0.208, 15.802], [6.815, 9.72, 13.238], [8.956, 2.607, 16.731], [2.859, 5.38, 17.885], [5.271, 3.738, 12.956], [3.413, 8.376, 14.17]]}, "run_times": ["melt and quench of 2 cells with the learned potential PET-MAD, 64 runs (160 atoms): 2,167 to 4,503 s each on 4 vCPUs (AMD EPYC, Intel Xeon).", "r²SCAN relaxation, 128 runs (160 atoms): 120 to 863 s each on 16 vCPUs (AMD EPYC, Intel Xeon).", "HSE06 single point, 4 runs (160 atoms): 440 to 1,287 s each on 16 vCPUs (AMD EPYC, Intel Xeon)."]}